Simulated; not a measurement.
{"formula": "C10H10Cl4CuN2S", "space_group": "P-1", "property": "electric field gradients and quadrupole couplings", "method": {"name": "r²SCAN+rVV10", "program": "dft", "known_error": "In our tests on 74 crystals, none a known magnet or with a U, 83 quadrupole couplings lay typically 10% from the measured ones, but small ones can be far off, and in four salts with nearly degenerate d orbitals Fe's Mössbauer splittings were mostly 1.6 to 3 times too large."}, "notes": ["The gradients are for atoms at rest. Vzz is the tensor's principal value of largest size. A coupling is the size of eQVzz/h, for the isotope's tabulated quadrupole moment Q (Stone, IAEA, INDC(NDS)-0833, 2021). A site's number counts its element's sites in the structure's order.", "The gradients are those of the magnetic state, whose order, uneven filling of the orbitals or slight distortion can give a site a gradient or an asymmetry that the structure's symmetry forbids. Where it makes a site's atoms differ, the largest is given. An NQR line leaves out the hyperfine field of that order, which would split it.", "Our tests had no ²H, and no ¹⁴N in a molecule. Where water or a CH₃, NH₃ or NH₄ group turns, a measured coupling is an average, and can be far smaller.", "The remaining notes are on the crystal's structure and ground state.", "r²SCAN binds monovalent Cu in halides too weakly against divalent Cu and the metal, by 0.3 to 0.5 eV for each Cu atom in our tests against measurement. So it makes the real CuCl, CuBr and CuI unstable, and halides with less Cu too stable.", "Without a U, the gap in r²SCAN+rVV10 of a compound with moments on an open d shell can be several times too narrow.", "r²SCAN+rVV10 can choose the wrong magnetic order, or give one to a crystal that really has none."], "caution": "Some of these results are doubtful; see the notes after them.", "values": {"sites": {"N1": {"Vzz_1e21_V_per_m2": 1.87, "asymmetry": 0.83, "isotope": "14N", "quadrupole_coupling_size_MHz": 0.926, "highest_NQR_line_MHz": 0.887}, "N2": {"Vzz_1e21_V_per_m2": 1.95, "asymmetry": 0.4, "isotope": "14N", "quadrupole_coupling_size_MHz": 0.962, "highest_NQR_line_MHz": 0.817}, "H1": {"Vzz_1e21_V_per_m2": 2.76, "asymmetry": 0.07, "isotope": "2H", "quadrupole_coupling_size_MHz": 0.191, "highest_NQR_line_MHz": 0.147}, "H2": {"Vzz_1e21_V_per_m2": 3.07, "asymmetry": 0.15, "isotope": "2H", "quadrupole_coupling_size_MHz": 0.212, "highest_NQR_line_MHz": 0.167}, "H3": {"Vzz_1e21_V_per_m2": 2.77, "asymmetry": 0.07, "isotope": "2H", "quadrupole_coupling_size_MHz": 0.191, "highest_NQR_line_MHz": 0.147}, "H4": {"Vzz_1e21_V_per_m2": 2.7, "asymmetry": 0.07, "isotope": "2H", "quadrupole_coupling_size_MHz": 0.186, "highest_NQR_line_MHz": 0.143}, "H5": {"Vzz_1e21_V_per_m2": 2.89, "asymmetry": 0.15, "isotope": "2H", "quadrupole_coupling_size_MHz": 0.199, "highest_NQR_line_MHz": 0.157}, "H6": {"Vzz_1e21_V_per_m2": 2.73, "asymmetry": 0.06, "isotope": "2H", "quadrupole_coupling_size_MHz": 0.189, "highest_NQR_line_MHz": 0.145}, "H7": {"Vzz_1e21_V_per_m2": 2.71, "asymmetry": 0.07, "isotope": "2H", "quadrupole_coupling_size_MHz": 0.187, "highest_NQR_line_MHz": 0.144}, "H8": {"Vzz_1e21_V_per_m2": 2.89, "asymmetry": 0.07, "isotope": "2H", "quadrupole_coupling_size_MHz": 0.2, "highest_NQR_line_MHz": 0.153}, "H9": {"Vzz_1e21_V_per_m2": 2.69, "asymmetry": 0.08, "isotope": "2H", "quadrupole_coupling_size_MHz": 0.186, "highest_NQR_line_MHz": 0.143}, "H10": {"Vzz_1e21_V_per_m2": 2.79, "asymmetry": 0.07, "isotope": "2H", "quadrupole_coupling_size_MHz": 0.193, "highest_NQR_line_MHz": 0.148}, "Cu": {"Vzz_1e21_V_per_m2": -10.9, "asymmetry": 0.15, "Vzz_axis": "at 73° to its shortest bond (to Cl)", "isotope": "63Cu", "quadrupole_coupling_size_MHz": 58.2, "highest_NQR_line_MHz": 29.2}, "C1": {"Vzz_1e21_V_per_m2": -3.56, "asymmetry": 0.79}, "C2": {"Vzz_1e21_V_per_m2": -3.52, "asymmetry": 0.79}, "C3": {"Vzz_1e21_V_per_m2": 2.98, "asymmetry": 0.46}, "C4": {"Vzz_1e21_V_per_m2": 2.95, "asymmetry": 0.39}, "C5": {"Vzz_1e21_V_per_m2": -3.43, "asymmetry": 0.72}, "C6": {"Vzz_1e21_V_per_m2": -3.01, "asymmetry": 0.85}, "C7": {"Vzz_1e21_V_per_m2": -3.24, "asymmetry": 0.75}, "C8": {"Vzz_1e21_V_per_m2": 2.78, "asymmetry": 0.36}, "C9": {"Vzz_1e21_V_per_m2": -2.99, "asymmetry": 0.73}, "C10": {"Vzz_1e21_V_per_m2": 2.77, "asymmetry": 0.25}, "S": {"Vzz_1e21_V_per_m2": -21.3, "asymmetry": 0.9, "isotope": "33S", "quadrupole_coupling_size_MHz": 35.7, "highest_NQR_line_MHz": 20.1}, "Cl1": {"Vzz_1e21_V_per_m2": 13.6, "asymmetry": 0.36, "isotope": "35Cl", "quadrupole_coupling_size_MHz": 26.9, "highest_NQR_line_MHz": 13.8}, "Cl2": {"Vzz_1e21_V_per_m2": 12.7, "asymmetry": 0.23, "isotope": "35Cl", "quadrupole_coupling_size_MHz": 25.0, "highest_NQR_line_MHz": 12.6}, "Cl3": {"Vzz_1e21_V_per_m2": 12.4, "asymmetry": 0.19, "isotope": "35Cl", "quadrupole_coupling_size_MHz": 24.5, "highest_NQR_line_MHz": 12.3}, "Cl4": {"Vzz_1e21_V_per_m2": 10.4, "asymmetry": 0.19, "isotope": "35Cl", "quadrupole_coupling_size_MHz": 20.5, "highest_NQR_line_MHz": 10.3}}}, "structure": {"cell": {"a": 8.053, "b": 9.167, "c": 9.452, "alpha": 91.68, "beta": 94.28, "gamma": 99.61}, "sites": [["N", "2i", 0.1698, 0.4093, 0.3349], ["N", "2i", 0.3044, 0.042, 0.6843], ["H", "2i", 0.0035, 0.4079, 0.1575], ["H", "2i", 0.0769, 0.4236, 0.3997], ["H", "2i", 0.132, 0.9335, 0.8139], ["H", "2i", 0.2146, 0.357, -0.0085], ["H", "2i", 0.2438, 0.9822, 0.5961], ["H", "2i", 0.2688, 0.0759, 0.0312], ["H", "2i", 0.3379, 0.4082, 0.5088], ["H", "2i", 0.3668, 0.6903, 0.2328], ["H", "2i", 0.4297, 0.6432, 0.6418], ["H", "2i", 0.4816, 0.1526, 0.5604], ["Cu", "2i", 0.0695, 0.7966, 0.3083], ["C", "2i", 0.1305, 0.3951, 0.1943], ["C", "2i", 0.2427, 0.018, 0.8111], ["C", "2i", 0.2495, 0.3671, 0.1047], ["C", "2i", 0.3199, 0.0994, 0.9299], ["C", "2i", 0.3237, 0.3984, 0.394], ["C", "2i", 0.4094, 0.3505, 0.1631], ["C", "2i", 0.4418, 0.1427, 0.6671], ["C", "2i", 0.4475, 0.3699, 0.31], ["C", "2i", 0.4608, 0.2078, 0.9151], ["C", "2i", 0.4769, 0.7719, 0.2183], ["S", "2i", 0.4277, 0.6867, 0.9384], ["Cl", "2i", 0.1003, 0.7972, 0.0753], ["Cl", "2i", 0.1563, 0.3862, 0.7124], ["Cl", "2i", 0.1831, 0.0353, 0.3509], ["Cl", "2i", 0.1762, 0.724, 0.5195]], "relaxed_in": "r²SCAN+rVV10", "starting_structure": "a measured one from the Crystallography Open Database"}, "ground_state": {"method": "r²SCAN+rVV10", "program": "dft", "energy_above_hull_meV_per_atom": 201, "magnetic_order": "antiferromagnetic"}, "notes_on_the_results": {"notes": ["By Löwdin's projections, Cu's d orbitals hold 9.42 electrons, and dxy + dx²−y² − (dxz + dyz)/2 − dz² is −0.51, with z along the axis of Vzz. These counts move charge from anions to cations, so they compare only between sites with like neighbours, and to about 0.03 electron. A positive imbalance makes Vzz more positive, but uneven p orbitals, which aren't counted, often outweigh it.", "Where the asymmetry is near 1, Vzz's sign and axis say little.", "The remaining notes are on the crystal's structure and ground state.", "Its volume ends 6% smaller than in the measured structure from which it began. The calculation leaves out thermal and zero-point expansion."]}, "run_times": {"this_property": ["r²SCAN+rVV10 single point with electric field gradients (56 atoms, 60 k-points, spin-polarised): 4.5 min on 16 vCPUs (Intel Xeon).", "r²SCAN+rVV10 single point (56 atoms, 60 k-points, spin-polarised): 3.4 min on 16 vCPUs (Intel Xeon).", "Together these used 2.1 vCPU-hours."]}}